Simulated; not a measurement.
{"formula": "MgAg7Zn2Sb2", "space_group": "Cmmm", "property": "electric field gradients and quadrupole couplings", "method": {"name": "r²SCAN", "program": "dft", "known_error": "In our tests on 74 crystals, 83 quadrupole couplings of various elements lay typically 10% from the measured ones, and within 25% four times in five, though small ones can be far off."}, "notes": ["The gradients are for atoms at rest. Vzz is the tensor's principal value of largest size. A coupling is the size of eQVzz/h, for the isotope's tabulated quadrupole moment Q (Stone, IAEA, INDC(NDS)-0833, 2021). A site's number counts its element's sites in the structure's order.", "Spin–orbit coupling is left out, which can move the gradients at and beside Sb. In our tests it moved some heavy elements' by next to nothing, and Bi's in Bi₂Se₃ by over half."], "caution": "Some of these results are doubtful; see the notes after them.", "structure": {"cell": {"a": 5.818, "b": 5.889, "c": 13.189}, "sites": [["Mg", "2a", 0, 0, 0], ["Ag", "2b", 0.5, 0, 0], ["Ag", "4h", 0.264, 0, 0.5], ["Ag", "8m", 0.25, 0.25, 0.1566], ["Zn", "4l", 0, 0.5, 0.3182], ["Sb", "4k", 0, 0, 0.3191]], "relaxed_in": "r²SCAN", "starting_structure": "a calculated one from the Alexandria database"}, "values": {"sites": {"Mg": {"Vzz_1e21_V_per_m2": 0.25, "asymmetry": 0.28, "isotope": "25Mg", "quadrupole_coupling_size_MHz": 1.2, "highest_NQR_line_MHz": 0.355}, "Ag1": {"Vzz_1e21_V_per_m2": -5.02, "asymmetry": 0.14}, "Ag2": {"Vzz_1e21_V_per_m2": 7.15, "asymmetry": 0.13}, "Ag3": {"Vzz_1e21_V_per_m2": 1.91, "asymmetry": 0.69}, "Zn": {"Vzz_1e21_V_per_m2": -0.44, "asymmetry": 0.84, "isotope": "67Zn", "quadrupole_coupling_size_MHz": 1.3, "highest_NQR_line_MHz": 0.352}, "Sb": {"Vzz_1e21_V_per_m2": -4.08, "asymmetry": 0.28, "Vzz_axis": "along b (towards a neighbouring Zn)", "isotope": "121Sb", "quadrupole_coupling_size_MHz": 53.6, "highest_NQR_line_MHz": 15.8}}}, "ground_state": {"method": "r²SCAN", "program": "dft", "energy_above_hull_meV_per_atom": 120, "magnetic_order": "none"}, "notes_on_the_results": {"notes": ["At Sb, a coarser mesh of k-points changes the gradient by 9%.", "By Löwdin's projections, Sb's p orbital along the axis of Vzz holds 1.42 electrons, and the two across it 1.37 each on average. These counts move charge from anions to cations, so they compare only between sites with like neighbours, and to about 0.03 electron. In our tests an imbalance of under 0.2 electron followed the gradient poorly.", "At Mg, Ag1, Ag2, Ag3 and Zn, a coarser mesh of k-points may change the gradient by up to a quarter, or by 0.04 × 10²¹ V/m² where it is small.", "Where the asymmetry is near 1, Vzz's sign and axis say little."]}, "run_times": {"this_property": ["r²SCAN single point with electric field gradients, 2 runs (12 atoms): 8 s (432 k-points) and 13 s (864 k-points) on 16 vCPUs (AMD EPYC).", "r²SCAN single point (12 atoms, 432 k-points): 24 s on 16 vCPUs (Intel Xeon).", "Together these used 12 vCPU-minutes."]}}